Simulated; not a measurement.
{"formula": "NaGaTe2", "space_group": "I4/mcm", "property": "electric field gradients and quadrupole couplings", "method": {"name": "r²SCAN+rVV10", "program": "dft", "known_error": "In our tests on 74 crystals, 83 quadrupole couplings of various elements lay typically 10% from the measured ones, and within 25% four times in five, though small ones can be far off."}, "notes": ["The gradients are for atoms at rest. Vzz is the tensor's principal value of largest size. A coupling is the size of eQVzz/h, for the isotope's tabulated quadrupole moment Q (Stone, IAEA, INDC(NDS)-0833, 2021).", "Spin–orbit coupling is left out, which can move the gradients at and beside Te. In our tests it moved some heavy elements' by next to nothing, and Bi's in Bi₂Se₃ by over half."], "caution": "The crystal's structure or ground state is in some doubt; see the notes after the results.", "values": {"sites": {"Na": {"Vzz_1e21_V_per_m2": 0.28, "asymmetry": 0.01, "isotope": "23Na", "quadrupole_coupling_size_MHz": 0.703, "highest_NQR_line_MHz": 0.352}, "Ga": {"Vzz_1e21_V_per_m2": -0.85, "asymmetry": 0.0, "Vzz_axis": "along c", "isotope": "69Ga", "quadrupole_coupling_size_MHz": 3.5, "highest_NQR_line_MHz": 1.75}, "Te": {"Vzz_1e21_V_per_m2": -35.1, "asymmetry": 0.49}}}, "structure": {"cell": {"a": 8.152, "c": 6.812}, "sites": [["Na", "4a", 0, 0, 0.25], ["Ga", "4b", 0, 0.5, 0.25], ["Te", "8h", 0.1756, 0.6756, 0]], "relaxed_in": "r²SCAN+rVV10", "starting_structure": "a calculated one from the Alexandria database"}, "ground_state": {"method": "r²SCAN+rVV10", "program": "dft", "energy_above_hull_meV_per_atom": 0, "magnetic_order": "none"}, "notes_on_the_results": {"notes": ["By Löwdin's projections, Ga's p orbital along the axis of Vzz holds 0.60 electrons, and the two across it 0.64 each on average. These counts move charge from anions to cations, so they compare only between sites with like neighbours, and to about 0.03 electron. In our tests an imbalance of under 0.2 electron followed the gradient poorly.", "The remaining notes are on the crystal's structure and ground state.", "The crystal's relaxation began in space group C2/c with 8 atoms in the primitive cell, and ended within 0.03 Å of the higher symmetry of space group I4/mcm.", "An estimate puts this formula's other structure higher. It rests on a stored DFT result in the DFT code's r²SCAN, shifted by a fit to the scale of the DFT code's r²SCAN+rVV10. Only the shift depends on a structure that a learned potential relaxed.", "In r²SCAN+rVV10, a gap as narrow as this crystal's is often half the real one, or less."]}, "run_times": {"this_property": ["r²SCAN+rVV10 single point with electric field gradients (8 atoms, 192 k-points): 34 s on 4 vCPUs (Intel Xeon).", "r²SCAN+rVV10 single point (8 atoms, 192 k-points): 39 s on 4 vCPUs (Intel Xeon).", "Together these used 4.9 vCPU-minutes."]}}